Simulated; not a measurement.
{"formula": "Hf2Co7", "space_group": "Fmmm", "property": "magnetocrystalline anisotropy and orbital moments", "method": {"name": "r²SCAN with spin–orbit coupling, in the projected form, by second variation, summed by tetrahedra, without the spins' canting", "program": "dft", "known_error": "On 20 ferromagnetic metals in our tests, given their measured structures and orders, it had the measured easy direction for 16 and the anisotropy constant within a factor of two for 10, but another order can reverse its sign. r²SCAN has no unique form for spins that can tilt. On 60 random magnets with small cells, in the DFT code but with smearing, older PAW data and coarser k-meshes, the spin–orbit part in its multicollinear form, which we trust less, differed from the projected form's by a median of 21%, and had the other sign for 6."}, "notes": ["The anisotropy field is 2K/M, the magnetic hardness is √(K/μ₀M²), and the bound on the energy product is for a coercivity as large as that field.", "With so heavy an element, second variation can be a third off a self-consistent result.", "The anisotropy is for 0 K, and includes the dipolar energy. We haven't tested the orbital moments against measurements.", "An element's sites are numbered as they come in the structure.", "The remaining notes are on the crystal's structure and ground state.", "r²SCAN puts the magnetic metals Cr, Fe and Co too low in energy beside many of their compounds, so one that has been made can seem unstable, most of all where that element is among its competing phases.", "r²SCAN can give a metal moments that are too large, or that the real one lacks, and can choose the wrong order."], "structure": {"cell": {"a": 4.545, "b": 8.483, "c": 12.003}, "sites": [["Hf", "8i", 0, 0, 0.3632], ["Co", "4a", 0, 0, 0], ["Co", "8e", 0.25, 0.25, 0], ["Co", "16m", 0, 0.1667, 0.173]], "relaxed_in": "r²SCAN", "starting_structure": "a calculated one from the Materials Project"}, "values": {"anisotropy_constant_MJ_per_m3": 2.11, "anisotropy_energy_meV_per_magnetic_atom": 0.22, "easy_axis": "c", "hard_axis": "b", "direction_is_clear_of_the_k_point_error": true, "anisotropy_field_T": 5.4, "magnetic_hardness_parameter": 1.66, "bound_on_the_energy_product_kJ_per_m3": 192, "spin_magnetisation_T": 0.98, "orbital_moments_μB": {"spins along c": {"Hf": -0.02, "Co1": 0.092, "Co2": 0.095, "Co3": 0.093}, "spins along a": {"Hf": -0.03, "Co1": 0.084, "Co2": 0.093, "Co3": 0.083}}}, "ground_state": {"method": "r²SCAN", "program": "dft", "energy_above_hull_meV_per_atom": 23, "magnetic_order": "ferromagnetic"}, "notes_on_the_results": {"notes": ["Spin–orbit coupling is added to the collinear state by second variation. In r²SCAN the spin moments within atomic spheres are Hf −0.28, Co1 1.51, Co2 1.76, Co3 1.66 μB.", "The easiest direction is c. Spins along a cost 0.218 meV per magnetic atom more, and along b, the hardest, 0.274. The barrier between the first two is K = 2.11 MJ/m³, to within about 0.08 from the k-points and how they are summed.", "In meV per magnetic atom, the energy along a less that along c is made of +0.214 from spin–orbit coupling in second variation with smearing, −0.003 from removing the smearing and +0.007 from the dipolar fields between the atoms (without a sample's shape). Half the change in each element's spin–orbit energy is Hf +0.093, Co +0.119. That splits what two elements cause together equally between them, and would add up to the first part if second order were exact.", "Orbital moments are means over a site's atoms, projected on orthogonalised (Löwdin) atomic orbitals, in second variation, and positive where parallel to the atom's spin.", "The dipolar part is summed over the spin density of the run without spin–orbit coupling. It leaves out each atom's field on itself, taking an atom to be all the points that lie nearest to it.", "In its projected form, r²SCAN sees the spin density only along the direction that is being tested, so a tilt of the spins away from that direction has no exchange field. Symmetry lets the spins cant when they lie along some of these directions. The projected form leaves out the energy of that canting, which can exceed the whole anisotropy, and reverse its sign.", "The finest k-mesh has 2,592 points. The directions' energies are summed on it by tetrahedra, which have no smearing but converge more slowly with the k-mesh. The density, the spin and orbital moments and the elements' shares have a Gaussian smearing of 0.1 eV. The PAW data and the cutoff, of 561 eV, are the defaults of the DFT code.", "The remaining notes are on the crystal's structure and ground state.", "The crystal's relaxation began in space group C2/m with 9 atoms in the primitive cell, and ended within 0.03 Å of the higher symmetry of space group Fmmm."]}, "run_times": {"this_property": ["r²SCAN single point (9 atoms, 324 k-points, spin-polarised): 28 s on 8 vCPUs (Intel Xeon).", "NumPy and SciPy, dipolar sum over the spin density: 3 s on 8 vCPUs (Intel Xeon).", "r²SCAN single point with force-theorem magnetic anisotropy, continued from the converged state (9 atoms, 324 k-points, 2,592-point k-mesh for the non-self-consistent bands, spin-polarised): 4.2 min on 8 vCPUs (Intel Xeon).", "Together these used 38 vCPU-minutes."]}}